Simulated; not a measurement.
{"material": "amorphous W₇₇Zr₁₃B₁₀", "nominal_atomic_percent": {"B": 10.0, "W": 77.0, "Zr": 13.0}, "how_its_cells_were_made": "The learned potential PET-MAD-S 1.6 cooled 6 melts of about 100 atoms (starting temperature 4500 K) at 120 K/ps, with its pressure corrected to DFT's, to 45% of their starting temperature, and then to 300 K in a few ps. VASP, in r²SCAN at one k-point, without spin, then relaxed each glass's atoms and volume at 0 K. So fast a quench leaves more disorder than a real glass has, and the composition may really crystallise or unmix.", "cell": "Number 5 of 6. One cell's values scatter about the glass's.", "atoms_in_the_cell": {"B": 10, "W": 77, "Zr": 13}, "structure": {"method": "A learned potential's quench, relaxed in r²SCAN by VASP.", "cubic_cell_side_angstrom": 11.758, "positions_angstrom": {"B": [[10.21, 8.84, 10.77], [4.65, 10.61, 10.8], [10.8, 7.43, 6.38], [6.41, 6.35, 3.57], [5.07, 4.8, 6.93], [6.99, 3.92, 10.78], [0.61, 3.29, 0.36], [6.46, 4.17, 0.72], [9.5, 1.49, 5.57], [1.51, 3.76, 5.05]], "W": [[6.97, 1.99, 0.41], [7.11, 4.21, 6.97], [1.83, 5.59, 9.3], [2.62, 5.1, 3.35], [1.92, 1.5, 7.09], [5.99, 6.51, 5.91], [1.88, 8.93, 8.5], [10.28, 9.52, 5.66], [8.41, 1.44, 7.74], [4.96, 9.32, 8.83], [3.05, 9.03, 10.81], [8.73, 4.37, 0.43], [0.02, 1.22, 11.02], [5.35, 4.42, 4.45], [11.19, 6.19, 8.2], [4.7, 3.99, 11.1], [8.78, 6.68, 6.77], [1.38, 10.36, 6.46], [4.34, 10.15, 1.34], [2.53, 11.56, 11.32], [10.13, 7.44, 4.05], [0.9, 4.02, 7.44], [6.82, 11.04, 1.13], [6.27, 8.27, 2.11], [8.5, 10.25, 7.57], [9.69, 3.69, 6.59], [3.08, 4.85, 6.01], [3.36, 7.52, 1.43], [5.14, 5.72, 1.77], [4.75, 1.0, 11.51], [3.96, 6.53, 10.75], [4.22, 7.24, 4.11], [8.06, 0.74, 2.91], [0.33, 10.07, 10.98], [11.7, 2.23, 5.55], [5.74, 8.58, 11.27], [10.2, 10.8, 1.07], [2.17, 4.91, 0.59], [9.79, 6.58, 11.22], [10.74, 0.08, 6.91], [8.78, 9.71, 2.99], [5.65, 10.34, 4.07], [6.11, 5.77, 8.95], [8.23, 5.29, 4.63], [1.1, 7.19, 2.88], [2.85, 9.56, 3.83], [3.79, 4.15, 8.57], [0.93, 11.56, 8.9], [4.8, 3.08, 1.99], [5.63, 1.3, 3.8], [8.92, 2.17, 10.32], [3.88, 9.37, 6.34], [3.19, 2.45, 4.47], [8.26, 8.89, 0.29], [10.54, 0.37, 3.77], [0.72, 0.21, 1.73], [1.6, 9.57, 1.42], [5.9, 11.69, 6.9], [11.4, 4.29, 10.48], [2.61, 2.23, 0.79], [10.69, 8.24, 1.39], [8.11, 11.33, 5.27], [6.5, 8.9, 6.81], [0.02, 9.66, 3.58], [7.46, 8.2, 4.51], [3.69, 0.01, 5.54], [8.33, 6.62, 2.11], [9.74, 3.06, 3.87], [7.43, 2.37, 5.3], [11.02, 2.22, 8.62], [7.38, 3.55, 2.72], [3.83, 11.68, 8.75], [7.0, 6.22, 11.46], [1.31, 0.2, 4.42], [10.99, 8.83, 8.34], [4.81, 2.43, 6.46], [3.4, 0.44, 2.57]], "Zr": [[6.04, 2.38, 9.11], [1.39, 7.55, 5.82], [6.83, 11.3, 9.86], [9.77, 11.23, 9.83], [8.76, 4.71, 9.21], [2.19, 2.5, 9.87], [3.89, 6.96, 7.71], [10.08, 2.08, 1.21], [11.47, 5.27, 5.01], [8.19, 8.06, 9.3], [11.06, 5.29, 1.79], [0.76, 7.26, 11.18], [0.8, 2.84, 2.86]]}}, "density": {"method": "The volume that VASP's r²SCAN gave after the learned potential's quench.", "known_error": "Against 31 measured amorphous metals it was 3% high on average, and its root-mean-square error in a change was 9%.", "g_per_cm3": 15.8}, "resistivity": {"method": "Calculated by the Kubo–Greenwood formula, in r²SCAN without spin, by our plane-wave PAW DFT code, at 500 eV on a shifted 3×3×3 mesh. The formula's delta function is broadened to a half-width of 0.1 eV at 1/e of its height. The conductivity is averaged over the axes. The structure is VASP's relaxed one, with no thermal motion, so the temperature enters only by the Fermi function. Spin–orbit coupling, localisation beyond the cell, and a real sample's impurities, voids and surfaces are left out.", "known_error": "It narrowly missed our bar on 93 measured amorphous metals with under 40% of Mn, Fe and Co. It was about 10% low on average, and the root-mean-square error of the logarithm was 26% (32% among films), against 53% for one constant. By a split made afterwards, the 71 that are based on transition metals give 21% against 28%, with 83% of clearly different pairs in the right order, where our bar is 85%. All ten that measure over 300 µΩ cm came out at 0.4 to 0.7 of that. Only one of the 93 held nitrogen, and none was a boride or phosphide of an early transition metal.", "at_300_k_microohm_cm": 158.0, "at_other_broadenings_microohm_cm": {"0.05 eV": 165.0, "0.2 eV": 147.0, "0.4 eV": 140.0}, "notes_on_the_results": {"cautions": ["Among the checked alloys that were calculated at 100 to 200 µΩ cm, one constant did as well as this method (22%), so a small difference from another such alloy may not be real."]}}, "density_of_states": {"method": "Our sums over the same levels, in r²SCAN without spin, by our plane-wave PAW DFT code, each broadened by exp(−x²/s²) with s = 0.15 eV, and counting both spins.", "known_error": "It wasn't checked against measurements. A measured Sommerfeld coefficient is larger than the bare one, by the electrons' coupling to vibrations and spins.", "at_the_fermi_level_per_ev_and_atom": 0.64}, "run_times": ["r²SCAN ground state and Kubo–Greenwood sums in our DFT code (100 atoms): 319 s on 16 vCPUs (AMD EPYC)."]}